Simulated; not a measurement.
{"formula": "CuVP2S6", "space_group": "P1", "property": "magnetic ground state among collinear orders", "method": {"name": "r²SCAN+rVV10", "program": "dft", "known_error": "On insulators without a U in our tests, it told rightly whether a magnet has a net moment or is an antiferromagnet in 124 of 135, missed measured ordered moments by 0.4 μB on average, and gave an order to 9 of 22 that really have none. Its competing phases and elements may have used one too. Put on one zero, their energies agreed within 0.13 meV per atom in nine of ten, but about one magnetic run in fifty ended in another state."}, "notes": ["The moments are spins alone, and a site's is that within a sphere whose radius is about 0.4 of its atom's shortest bond.", "A label such as S3 counts that element's sites, in the structure's order.", "Without a U, the gap in r²SCAN+rVV10 of a compound with moments on an open d shell can be several times too narrow."], "caution": "Some of these results are doubtful; see the notes after them.", "values": {"magnetic_order": "ferromagnetic", "kind_of_order_is_decided_in_this_method": false, "net_moment_μB_per_formula_unit": 2.0, "magnetisation_T": 0.12, "site_moments_μB": {"V": 1.72, "S3": -0.04}, "list_of_orders": [{"order": "parallel spins", "energy_meV_per_magnetic_atom": 0}, {"order": "spins opposed in none of the V–V pairs at 5.96 Å and all at 6.73 Å", "energy_meV_per_magnetic_atom": 1.0}, {"order": "spins opposed in half of the V–V pairs at 5.96 Å and none at 6.73 Å", "energy_meV_per_magnetic_atom": 2.0}, {"order": "spins opposed in half of the V–V pairs at 5.96 Å and half at 6.73 Å", "energy_meV_per_magnetic_atom": 3.3}, {"order": "spins opposed in all of the V–V pairs at 5.96 Å and none at 6.73 Å", "energy_meV_per_magnetic_atom": 5.1}]}, "structure": {"cell": {"a": 5.961, "b": 6.019, "c": 6.731, "alpha": 81.67, "beta": 73.09, "gamma": 59.56}, "sites": [["Cu", "1a", 0, 0, 0], ["V", "1a", 0.7071, 0.6831, 0.7711], ["P", "1a", 0.3437, 0.3401, 0.9496], ["P", "1a", 0.4522, 0.3355, 0.6113], ["S", "1a", 0.131, 0.3606, 0.5449], ["S", "1a", 0.3557, 0.9927, 0.0442], ["S", "1a", 0.5016, 0.6548, 0.5343], ["S", "1a", 0.6243, 0.3767, 0.0374], ["S", "1a", 0.7949, 0.9993, 0.5304], ["S", "1a", 0.9648, 0.6477, 0.0346]], "relaxed_in": "r²SCAN+rVV10", "starting_structure": "a calculated one from the Materials Project"}, "ground_state": {"method": "r²SCAN+rVV10", "program": "dft", "energy_above_hull_meV_per_atom": 18}, "notes_on_the_results": {"notes": ["By their coarse meshes of k-points, the list's energies can be several meV off.", "The magnetic order is undecided, since the lowest states are too close to rank with confidence. One of them has opposed spins and no net moment, and the values are for another.", "This is the lowest state found from ten collinear starts. The list's distances and energies, per V, are from rougher runs with fewer k-points, on the structure relaxed from parallel spins. With the full k-points, and relaxed only where that promised a gain, the best other state lies 1.0 meV per V higher. The gap depends on the order: in r²SCAN+rVV10 and on the same k-points, another state, with opposed spins and no net moment, has a gap that is 0.08 eV wider. In the rougher runs, an opposed order at +3.3 meV per V has a gap in r²SCAN+rVV10 that is 0.14 eV wider than parallel spins'. The list leaves out further states, from +3.3 up."]}}